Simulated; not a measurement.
{"material": "amorphous SiO₂/largely crystalline HfO₂ with an oxide layer of 75% Sc and 25% Ag", "family": "dipole layers between amorphous silica and largely crystalline hafnia", "design": {"dopant": "Sc", "codopant": "Ag", "share": 25}, "added_cations_1e14_per_cm2": {"Ag": 1.81, "Sc": 5.44}, "method": "Learned potentials made this structure. NEP89 quenched the two films, and PET-MAD relaxed them, and then, with every mass set to 25 u, melted the middle of the stack at 5000 K, held it at 3200 K for 4.5 ps, cooled it to 1400 K in 9 ps and then to 100 K, and relaxed it. r²SCAN at 500 eV (PAW, Γ point, dipole correction) then relaxed it for up to 12 steps, towards 0.12 eV/Å. Atoms tagged 0 stayed where the potentials put them, and those tagged 2 moved as one body. The undoped stacks' and crystalline oxides' values were calculated beforehand in the DFT code, with the same PAW files. A threshold shift is the vacuum step of a blank, which is the same stack with a layer of HfO₂, less this stack's.", "check_against_measurements": "This method missed its check: for six elements, differences between mean shifts were 0.32 V off, where 0.25 was allowed and predicting no change gives 0.44. That supports a large change's direction, and not its size. The other quantities are unchecked. No measured shift was compared for Ag. Measured with Sc alone, in other stacks: −0.05 V for a whole film of its oxide, with fixed charge taken out (Adachi et al., ECS Transactions 11(4), 157, 2007).", "limits": "There is no silicon channel, gate metal or fixed charge, and the layer was put at the interface by hand. The potentials have no explicit long-range electrostatics. PET-MAD's energies favour large dipoles more than r²SCAN's do, so it probably exaggerates differences between layers. The slab's free faces can set its gap. The melt's height is fixed by an assumed volume for each oxide, which the added thickness mostly repeats.", "note": "This is one small glass. Its step scatters from glass to glass by 0.6 to 1.2 V, depending on the layer, so only the mean of many is a prediction. A state's shares are as the DFT code divides it among the atoms, and another division would give other shares.", "zero_of_the_shifts": "The blank only adds HfO₂ to HfO₂, which should shift nothing, yet its vacuum step lies 0.26 ± 0.05 V from that of the stack with no layer, for an unknown cause. So the zero of these shifts is unsure by about that much, and those from the blank were mostly more negative than the measured ones.", "threshold_shift_of_all_cells_V": {"mean": -0.388, "standard_error": 0.074, "cells": 125, "mean_from_the_stack_with_no_layer": -0.122}, "r2SCAN": {"vacuum_step_hafnia_less_silica_eV": -0.847, "slab_gap_eV": 3.617, "highest_filled_state_shares": {"Si": 0.03, "O": 0.42, "Hf": 0.0, "Ag": 0.55, "Sc": 0.0}, "lowest_empty_state_shares": {"Si": 0.12, "O": 0.52, "Hf": 0.08, "Ag": 0.18, "Sc": 0.1}, "threshold_shift_V": -0.42, "largest_force_left_eV_per_angstrom": 0.117, "dopants": {"Ag": {"effective_coordination_number": 2.1, "oxygen_bond_angstrom": 2.19, "share_of_its_oxygens_on_Si": 0.75, "share_of_its_oxygens_on_Hf": 0.0}, "Sc": {"effective_coordination_number": 4.52, "oxygen_bond_angstrom": 2.053, "share_of_its_oxygens_on_Si": 0.52, "share_of_its_oxygens_on_Hf": 0.43}}, "Si_O_Si_bridges": 40, "oxygens_on_one_Si": 15, "O_O_bonds": 0}, "structure_from_the_learned_potentials": {"cell_angstrom": [10.5, 10.5, 29.0], "elements": "Si O Si O O O O O O Si O O Si O O O Si O O O Si O O O Si O O O O O Si O Si Si Si Si Si Si O O O O O Si Si O O O Si O O Si O Si Si O O Si O Si O O O O Si O O O O O Si O O O O Hf O O O O Hf O O Hf O Hf Hf O O O O O Hf O Hf O Hf O Hf Hf Hf O Hf O Hf O Hf O Hf O O Hf O O Hf O Hf O O O O O O Hf Hf Hf Hf O O O O Hf O O O O O O O O O Hf O O Ag O O Sc O O Sc Ag O O Sc O O Sc O Sc O Sc", "tags": "110101100111101110000000111110101111000111001001001010011001101110010001122221121222121211112112111212122211222112112211121112211222222211112212111111111111111111", "positions_angstrom": [[9.456, 3.638, 13.503], [6.673, 2.941, 10.621], [9.562, 9.841, 6.672], [7.944, 8.223, 10.977], [8.583, 8.67, 6.064], [10.047, 3.832, 11.966], [10.196, 2.269, 14.053], [3.155, 3.699, 8.228], [9.185, 4.072, 5.968], [3.383, 5.663, 11.592], [1.795, 2.489, 12.497], [10.416, 0.911, 11.83], [6.814, 7.693, 9.901], [2.905, 9.26, 7.96], [2.778, 9.152, 10.481], [7.784, 3.744, 16.058], [2.435, 10.205, 9.312], [1.441, 1.63, 7.663], [7.373, 2.01, 6.147], [2.531, 6.176, 7.677], [7.741, 3.559, 6.599], [5.068, 5.57, 7.957], [2.299, 7.861, 5.737], [6.284, 1.317, 8.419], [0.768, 1.375, 13.18], [0.953, 2.835, 9.99], [5.35, 8.372, 10.374], [4.607, 5.008, 12.492], [4.946, 9.993, 15.515], [8.574, 0.166, 7.689], [6.254, 0.34, 16.035], [7.752, 3.458, 8.254], [4.039, 8.62, 11.347], [7.394, 2.304, 9.336], [4.556, 5.117, 14.236], [6.929, 3.15, 14.814], [7.122, 0.737, 7.162], [2.515, 6.272, 6.06], [0.587, 4.054, 7.683], [1.53, 0.245, 13.975], [3.041, 4.921, 14.668], [3.768, 5.446, 10.066], [2.121, 0.061, 5.759], [1.067, 1.28, 6.094], [8.026, 7.717, 12.566], [4.037, 5.784, 5.583], [10.129, 0.573, 5.76], [0.738, 0.031, 9.509], [3.575, 5.255, 8.512], [0.416, 9.106, 7.184], [5.509, 3.852, 14.565], [7.108, 8.424, 6.763], [9.347, 8.196, 13.428], [5.492, 5.781, 6.397], [1.964, 9.177, 6.634], [4.192, 9.535, 12.646], [3.101, 1.122, 9.514], [1.657, 3.068, 8.399], [7.347, 8.009, 8.323], [1.092, 3.585, 11.549], [6.646, 6.098, 10.115], [6.373, 9.893, 6.604], [3.348, 7.212, 11.936], [1.919, 4.952, 11.656], [10.358, 1.143, 10.248], [0.985, 2.749, 5.385], [1.237, 5.369, 5.512], [8.884, 1.635, 9.797], [6.233, 7.219, 6.131], [6.572, 4.59, 6.071], [0.334, 4.105, 6.082], [7.813, 6.096, 12.552], [0.169, 7.224, 16.095], [2.358, 8.161, 21.794], [0.595, 3.227, 23.61], [4.107, 7.047, 22.081], [5.853, 5.64, 21.595], [0.614, 1.553, 19.874], [6.093, 1.11, 17.545], [7.611, 0.42, 23.546], [5.947, 0.0, 19.44], [4.103, 3.231, 23.608], [0.602, 0.418, 23.552], [4.101, 1.796, 22.083], [0.637, 4.568, 16.55], [0.607, 7.044, 22.088], [9.298, 5.345, 19.6], [7.599, 3.23, 23.605], [7.577, 4.182, 19.715], [5.78, 3.718, 18.001], [0.561, 9.508, 19.636], [7.826, 3.355, 13.426], [9.35, 4.38, 23.183], [7.476, 9.786, 15.884], [5.852, 5.311, 19.491], [2.346, 0.384, 21.598], [9.399, 0.161, 19.328], [2.367, 9.147, 17.934], [7.643, 2.803, 18.166], [2.349, 4.379, 23.183], [2.298, 0.14, 19.426], [5.851, 2.912, 21.788], [0.605, 8.002, 18.183], [4.1, 5.671, 23.549], [0.597, 1.794, 22.081], [4.113, 8.479, 23.609], [9.339, 5.397, 16.278], [0.683, 6.797, 19.892], [5.852, 4.381, 23.177], [7.607, 8.48, 23.607], [5.858, 8.164, 21.786], [4.097, 8.027, 18.381], [0.615, 4.248, 19.652], [9.35, 5.64, 21.602], [2.358, 5.395, 19.491], [6.597, 1.595, 15.057], [9.36, 9.632, 23.179], [9.361, 8.162, 21.794], [7.913, 7.185, 16.012], [2.346, 1.53, 17.927], [7.561, 6.716, 19.952], [0.612, 8.477, 23.615], [4.014, 6.78, 19.963], [4.038, 2.809, 18.397], [0.66, 2.969, 18.087], [7.602, 1.796, 22.077], [5.86, 9.629, 23.178], [2.521, 3.993, 17.983], [4.106, 9.514, 19.762], [5.854, 0.387, 21.595], [7.598, 5.672, 23.555], [7.607, 7.047, 22.082], [4.104, 0.42, 23.551], [2.348, 2.908, 21.798], [9.356, 0.387, 21.591], [2.343, 5.636, 21.599], [5.784, 9.061, 17.938], [4.209, 1.497, 19.876], [4.092, 4.239, 19.855], [5.72, 6.613, 18.001], [0.601, 5.669, 23.56], [2.358, 9.629, 23.183], [7.523, 1.515, 19.809], [9.349, 2.914, 21.789], [0.991, 7.833, 13.361], [2.43, 6.651, 17.805], [9.326, 6.617, 18.097], [7.536, 7.885, 18.217], [9.249, 4.068, 17.962], [9.527, 9.202, 17.619], [6.716, 4.868, 11.562], [4.705, 1.923, 10.547], [2.592, 7.908, 14.891], [9.408, 1.594, 17.884], [6.181, 8.086, 15.135], [6.818, 8.404, 13.391], [9.723, 4.952, 14.351], [9.181, 8.627, 15.516], [5.178, 6.468, 14.775], [1.968, 6.132, 15.816], [7.705, 9.484, 19.559], [3.233, 9.659, 14.357]]}, "structure_after_r2SCAN": {"cell_angstrom": [10.5, 10.5, 29.0], "elements": "Si O Si O O O O O O Si O O Si O O O Si O O O Si O O O Si O O O O O Si O Si Si Si Si Si Si O O O O O Si Si O O O Si O O Si O Si Si O O Si O Si O O O O Si O O O O O Si O O O O Hf O O O O Hf O O Hf O Hf Hf O O O O O Hf O Hf O Hf O Hf Hf Hf O Hf O Hf O Hf O Hf O O Hf O O Hf O Hf O O O O O O Hf Hf Hf Hf O O O O Hf O O O O O O O O O Hf O O Ag O O Sc O O Sc Ag O O Sc O O Sc O Sc O Sc", "tags": "110101100111101110000000111110101111000111001001001010011001101110010001122221121222121211112112111212122211222112112211121112211222222211112212111111111111111111", "positions_angstrom": [[9.467, 3.597, 13.379], [6.691, 2.903, 10.613], [9.562, 9.841, 6.672], [7.95, 8.195, 10.919], [8.583, 8.67, 6.064], [10.085, 3.777, 11.862], [10.195, 2.245, 13.983], [3.155, 3.699, 8.228], [9.185, 4.072, 5.968], [3.426, 5.646, 11.585], [1.827, 2.449, 12.48], [10.455, 0.869, 11.799], [6.797, 7.675, 9.874], [2.905, 9.26, 7.96], [2.731, 9.034, 10.458], [7.83, 3.614, 15.873], [2.438, 10.151, 9.33], [1.441, 1.63, 7.663], [7.373, 2.01, 6.147], [2.531, 6.176, 7.677], [7.741, 3.559, 6.599], [5.068, 5.57, 7.957], [2.299, 7.861, 5.737], [6.284, 1.317, 8.419], [0.79, 1.342, 13.15], [0.999, 2.794, 9.974], [5.343, 8.369, 10.332], [4.682, 4.96, 12.413], [5.01, 9.867, 15.373], [8.574, 0.166, 7.689], [6.337, 0.204, 15.834], [7.752, 3.458, 8.254], [4.04, 8.596, 11.316], [7.41, 2.288, 9.327], [4.591, 4.97, 14.144], [6.958, 3.016, 14.646], [7.122, 0.737, 7.162], [2.515, 6.272, 6.06], [0.587, 4.054, 7.683], [1.522, 0.21, 13.972], [3.046, 4.788, 14.459], [3.768, 5.486, 10.048], [2.121, 0.061, 5.759], [1.067, 1.28, 6.094], [8.034, 7.636, 12.481], [4.037, 5.784, 5.583], [10.129, 0.573, 5.76], [0.754, 0.004, 9.485], [3.575, 5.255, 8.512], [0.416, 9.106, 7.184], [5.505, 3.665, 14.435], [7.108, 8.424, 6.763], [9.339, 8.181, 13.32], [5.492, 5.781, 6.397], [1.964, 9.177, 6.634], [4.176, 9.595, 12.554], [3.15, 1.039, 9.558], [1.657, 3.068, 8.399], [7.347, 8.009, 8.323], [1.147, 3.55, 11.525], [6.617, 6.085, 10.068], [6.373, 9.893, 6.604], [3.436, 7.182, 11.97], [1.968, 4.916, 11.633], [10.374, 1.112, 10.224], [0.985, 2.749, 5.385], [1.237, 5.369, 5.512], [8.912, 1.633, 9.776], [6.233, 7.219, 6.131], [6.572, 4.59, 6.071], [0.334, 4.105, 6.082], [7.933, 6.009, 12.432], [0.237, 7.102, 15.926], [2.445, 7.967, 21.578], [0.682, 3.034, 23.393], [4.194, 6.854, 21.865], [5.94, 5.447, 21.379], [0.699, 1.372, 19.656], [6.204, 0.954, 17.341], [7.698, 0.227, 23.33], [6.032, -0.173, 19.228], [4.19, 3.038, 23.391], [0.688, 0.225, 23.336], [4.188, 1.603, 21.866], [0.705, 4.454, 16.362], [0.694, 6.851, 21.871], [9.381, 5.165, 19.397], [7.686, 3.037, 23.389], [7.657, 4.002, 19.516], [5.855, 3.556, 17.801], [0.65, 9.334, 19.448], [7.845, 3.3, 13.272], [9.436, 4.186, 22.966], [7.547, 9.648, 15.687], [5.927, 5.128, 19.282], [2.432, 0.19, 21.381], [9.491, 0.004, 19.116], [2.45, 9.005, 17.722], [7.724, 2.642, 17.969], [2.436, 4.186, 22.966], [2.385, -0.021, 19.208], [5.938, 2.718, 21.571], [0.693, 7.85, 18.003], [4.186, 5.478, 23.332], [0.684, 1.6, 21.864], [4.2, 8.286, 23.393], [9.392, 5.282, 16.119], [0.78, 6.616, 19.69], [5.939, 4.188, 22.96], [7.694, 8.286, 23.391], [5.944, 7.97, 21.57], [4.176, 7.862, 18.179], [0.699, 4.07, 19.425], [9.437, 5.446, 21.385], [2.44, 5.22, 19.278], [6.672, 1.447, 14.841], [9.447, 9.439, 22.962], [9.447, 7.968, 21.578], [7.98, 7.06, 15.883], [2.42, 1.376, 17.712], [7.64, 6.527, 19.749], [0.699, 8.283, 23.398], [4.096, 6.595, 19.745], [4.114, 2.652, 18.194], [0.742, 2.829, 17.848], [7.689, 1.602, 21.86], [5.947, 9.436, 22.961], [2.612, 3.846, 17.755], [4.192, 9.328, 19.551], [5.941, 0.194, 21.379], [7.685, 5.479, 23.338], [7.694, 6.853, 21.865], [4.19, 0.227, 23.334], [2.435, 2.714, 21.581], [9.442, 0.193, 21.375], [2.43, 5.442, 21.383], [5.875, 8.891, 17.724], [4.289, 1.309, 19.651], [4.162, 4.051, 19.658], [5.808, 6.447, 17.812], [0.688, 5.475, 23.343], [2.445, 9.436, 22.966], [7.615, 1.336, 19.601], [9.436, 2.721, 21.573], [0.993, 7.838, 13.263], [2.505, 6.506, 17.61], [9.421, 6.48, 17.932], [7.617, 7.715, 18.051], [9.319, 3.912, 17.756], [9.619, 9.075, 17.44], [6.752, 4.83, 11.49], [4.768, 1.746, 10.663], [2.646, 7.83, 14.747], [9.496, 1.446, 17.673], [6.224, 7.917, 15.068], [6.747, 8.199, 13.275], [9.759, 4.92, 14.197], [9.253, 8.522, 15.392], [5.208, 6.271, 14.796], [2.019, 6.022, 15.634], [7.791, 9.311, 19.36], [3.252, 9.612, 14.292]]}, "run_times": ["melt and quench of 2 cells with the learned potential PET-MAD, 64 runs (162 atoms): 1,986 to 4,595 s each on 4 vCPUs (AMD EPYC, Intel Xeon).", "r²SCAN relaxation, 125 runs (162 atoms): 136 to 668 s each on 16 vCPUs (AMD EPYC, Intel Xeon).", "HSE06 single point, 4 runs (162 atoms): 524 to 683 s each on 16 vCPUs (AMD EPYC)."]}